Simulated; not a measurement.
{"formula": "Hg4SeS3", "space_group": "Pmn2_1", "property": "surface energy and work function", "of": {"face": "(1 0 0)", "terminations": ["Hg2SeS, with Hg2S2 at 2.10 Å beneath it as cut", "Hg2S2, with Hg2SeS at 2.10 Å beneath it as cut"]}, "method": {"name": "r²SCAN+rVV10 on a slab", "program": "dft", "known_error": "In our r²SCAN tests, work functions were 0.2 eV too low on average and up to 0.7 (37 faces of 16 crystals), and five elements' mean surface energies within 21% of measurement; compounds' are untested."}, "notes": ["The surface stress is rough: in our test on one face of a metal, it went from 0.8 to 1.9 N/m with the mesh and the thickness.", "The cut breaks 6.0 Hg–S (2.55 to 2.56 Å) and 2.0 Hg–Se (2.65 Å) bonds per nm², for the two new faces together.", "The slab's two sides differ, so its energy and stress are their means, and any pair of numbers is in the order of the terminations.", "The slab is bare and stoichiometric. A learned potential (PET-OMat) chose its cut and starting positions, from which r²SCAN+rVV10 relaxed it, with its middle held. A reconstruction may have been missed, and no other thickness was tried.", "The values leave out spin–orbit coupling."], "caution": "Some of these results are doubtful; see the notes after them.", "values": {"mean_surface_energy_J_per_m2": 0.28, "work_function_eV": null, "mean_tensile_surface_stress_averaged_over_directions_N_per_m": 0.1, "outer_atoms_move_out_from_slab_middle_A": [{"Hg": -0.52, "Se": 0.22, "S": 0.13}, {"Hg": -0.19, "S": -0.03}]}, "structure": {"cell": {"a": 8.417, "b": 7.297, "c": 6.884}, "sites": [["Hg", "2a", 0, 0.1611, 0], ["Hg", "2a", 0, 0.8212, 0.4847], ["Hg", "4b", 0.2442, 0.6625, 0.9818], ["Se", "2a", 0, 0.1648, 0.6124], ["S", "2a", 0, 0.8288, 0.1124], ["S", "4b", 0.2486, 0.3342, 0.1105]], "relaxed_in": "r²SCAN+rVV10", "starting_structure": "a calculated one from the Alexandria database", "slab": {"atoms": 32, "thickness_A": 16.8, "surface_cell": {"a": 6.88, "b": 7.3, "gamma": 90.0}}}, "ground_state": {"method": "r²SCAN+rVV10", "program": "dft", "energy_above_hull_meV_per_atom": 42, "magnetic_order": "none"}, "notes_on_the_results": {"notes": ["The crystal has next to no gap, but the slab has one of 0.65 eV, and its Fermi level is taken at the middle of that. So its levels are unreliable, and aren't given as values.", "Relaxing moves Hg atoms by up to 1.4 Å, so the values are of a face that has rearranged, and may no longer end as it was cut.", "The atoms of so soft a crystal can stay where the learned potential left them, with forces under the limit, so the outer atoms' moves are unsure.", "The remaining notes are on the crystal's structure and ground state.", "The ground state's bands, in r²SCAN+rVV10, touch or overlap only slightly, and that functional can close a real gap."]}, "run_times": {"this_property": ["The learned potential PET-OMat, first guess at the structure, which DFT may not use (16 atoms): 10 s on 4 vCPUs (AMD EPYC).", "The learned potential PET-OMat, screening and relaxations of candidate slabs, 3 runs (at most 112 atoms): from 37 s (1 face) to 6.0 min (13 faces) on 16 vCPUs, summing to 7.3 min.", "r²SCAN+rVV10 relaxation in a fixed cell, 2 runs (32 atoms, 24 k-points, cell with vacuum): 5.8 min (15 steps) and 7.2 min (7 steps) on 16 vCPUs (AMD EPYC).", "r²SCAN+rVV10 single point, 4 runs: from 5.2 min to 21 min (both of those: 32 atoms, 40 k-points, cell with vacuum) on 4 vCPUs, summing to 43 min.", "r²SCAN+rVV10 single point (16 atoms, 504 k-points): 55 s on 16 vCPUs (AMD EPYC).", "r²SCAN+rVV10 relaxation in a fixed cell, 3 runs (32 atoms, 30 k-points, cell with vacuum): from 69 s (6 steps) to 2.3 min (7 steps) on 16 vCPUs (AMD EPYC), summing to 4.6 min.", "r²SCAN+rVV10 single point, 3 runs (32 atoms, cell with vacuum): from 63 s (56 k-points) to 1.8 min (64 k-points) on 16 vCPUs (AMD EPYC), summing to 4.1 min.", "r²SCAN+rVV10 single point with band energies, 3 runs (32 atoms, cell with vacuum): from 74 s (56 k-points, bands at 16 k-points) to 2.4 min (64 k-points, bands at 20 k-points) on 16 vCPUs (AMD EPYC), summing to 5.0 min.", "Together these used 12 vCPU-hours.", "These runs were for 5 cuts of its faces together."]}}